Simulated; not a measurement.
{"formula": "Pt2Cu5Ge", "space_group": "Pbam", "property": "relaxed structure and formation energy", "method": {"name": "r²SCAN", "program": "our DFT code", "known_error": "On alloys and other crystals with few anions or none in our tests, it missed measured formation enthalpies by 0.05 eV per atom and volumes by 1.5% on average. Its competing phases and elements may have used any of our builds. Put on one zero, their energies agreed within 0.13 meV per atom in nine of ten, but about one magnetic run in fifty ended in another state."}, "notes": ["A learned potential took the relaxation's first steps, and DFT finished it. No distortion of lower symmetry was looked for, except any that an order of spins or orbitals brings, so the crystal may be unstable against one.", "The values with spin–orbit coupling rest on a further run, with no atom moved. All the others leave it out. In our tests on six compounds, our DFT code and VASP differed by 0.01 eV per atom on average in the coupling's effect on the formation energy.", "The hull is built from a list of measured and predicted phases of these elements, in the same method. Most of those were relaxed by a learned potential and then loosely by DFT, which in a few left the potential's cell as it was.", "In our tests the cohesive energies of 22 transition metals missed by 0.4 eV per atom on average, and a compound carries its elements' errors in proportion.", "The states at the Fermi level are averaged over about 0.1 eV.", "A label such as Cu1 counts that element's sites, in the structure's order.", "The formation energy is relative to fcc Pt, fcc Cu and diamond Ge.", "Our list of phases has no other structure of this formula, so none was compared."], "values": {"formation_energy_eV_per_atom": -0.186, "energy_above_hull_meV_per_atom": 15, "cohesive_energy_eV_per_atom": 4.52, "band_gap_eV": 0.0, "states_at_fermi_level_per_eV_per_atom": 0.36, "unenhanced_sommerfeld_coefficient_mJ_per_K2_per_mol_of_atoms": 0.84, "density_g_per_cm3": 12.57, "volume_Å3_per_atom": 12.89, "magnetic_order": "none", "formation_energy_with_spin_orbit_eV_per_atom": -0.173, "band_gap_with_spin_orbit_eV": 0.0, "states_at_fermi_level_with_spin_orbit_per_eV_per_atom": 0.36, "dimensions_of_bonding": 3, "is_polar": false, "nearest_neighbours_Å": {"Pt–Ge": 2.54, "Cu–Cu": 2.58}, "neighbours": {"Pt": "2 Ge at 2.54 Å and 10 Cu at 2.61 to 2.68 Å [cuboctahedron]", "Cu1": "6 Cu (4 at 2.59 and 2 at 2.62 Å), 2 Ge at 2.64 Å and 4 Pt at 2.67 Å [cuboctahedron]", "Cu2": "6 Cu (2 at 2.58, 2 at 2.59 and 2 at 2.60 Å), 4 Pt (2 at 2.61, 1 at 2.67 and 1 at 2.68 Å) and 2 Ge at 2.76 Å [cuboctahedron]", "Cu3": "7 Cu at 2.58 to 2.64 Å, 4 Pt (2 at 2.64 and 2 at 2.68 Å) and 1 Ge at 2.65 Å [cuboctahedron]", "Ge": "4 Pt at 2.54 Å and 8 Cu (2 at 2.64, 2 at 2.65 and 4 at 2.76 Å) [cuboctahedron]"}, "shortest_distances_of_other_pairs_Å": {"Pt–Pt": 3.47, "Ge–Ge": 3.7}, "lowest_mixture_of_other_formulas": [{"formula": "PtCu7", "space_group": "Fm-3m", "share_of_atoms": 0.5, "formation_energy_eV_per_atom": -0.088, "structure_is_from": "Alexandria"}, {"formula": "PtCu3", "space_group": "Pm-3m", "share_of_atoms": 0.25, "formation_energy_eV_per_atom": -0.158, "structure_is_from": "the Materials Project"}, {"formula": "PtGe", "space_group": "Pnma", "share_of_atoms": 0.25, "formation_energy_eV_per_atom": -0.471, "structure_is_from": "the Materials Project"}], "energy_above_that_mixture_meV_per_atom": 15}, "structure": {"cell": {"a": 5.286, "b": 10.535, "c": 3.704}, "sites": [["Pt", "4g", 0.2254, 0.3805, 0], ["Cu", "2b", 0, 0, 0.5], ["Cu", "4g", 0.2193, 0.1328, 0], ["Cu", "4h", 0.0287, 0.7514, 0.5], ["Ge", "2d", 0, 0.5, 0.5]], "relaxed_in": "r²SCAN", "before_relaxation": {"source": "a calculated one from the Alexandria database", "space_group": "Pbam", "cell": {"a": 5.377, "b": 10.724, "c": 3.705}, "sites": [["Pt", "4g", 0.2279, 0.3797, 0], ["Cu", "2b", 0, 0, 0.5], ["Cu", "4g", 0.2233, 0.1323, 0], ["Cu", "4h", 0.0245, 0.7521, 0.5], ["Ge", "2d", 0, 0.5, 0.5]]}}, "notes_on_the_results": {"notes": ["The relaxed crystal is itself among the listed phases, one from Alexandria.", "No lower state came from starting with parallel or opposed spins."]}, "run_times": {"relaxation_and_ground_state": ["The learned potential PET-MAD, first guess at the structure, which DFT may not use (16 atoms): 12 s on 4 vCPUs (Intel Xeon).", "Our DFT code, r²SCAN single point, 11 runs: from 14 s (16 atoms, 180 k-points, light settings) to 2.4 min (32 atoms, 90 k-points, spin-polarised, light settings) on 4 vCPUs, summing to 9.1 min.", "Our DFT code, r²SCAN relaxation, 2 runs (16 atoms, 5 steps): 69 s (420 k-points) and 84 s (180 k-points) on 4 vCPUs (Intel Xeon).", "Our DFT code, r²SCAN single point with band energies (16 atoms, 216 k-points, bands at 203 k-points): 1.8 min on 4 vCPUs (Intel Xeon Platinum 8375C).", "Our DFT code, r²SCAN single point with density of states (16 atoms, 96 k-points, 768-point k-mesh for the density of states): 46 s on 4 vCPUs (Intel Xeon 6975P-C).", "Our DFT code, r²SCAN+SOC single point with density of states (16 atoms, 96 k-points, 768-point k-mesh for the density of states): 73 s on 16 vCPUs (Intel Xeon 6975P-C).", "Together these used 77 vCPU-minutes."]}}